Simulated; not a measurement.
{"formula": "TmPdGe", "space_group": "Imm2", "property": "plasma frequency and Fermi velocity", "method": {"name": "r²SCAN", "program": "Our DFT code and BoltzTraP2 26.3.1", "known_error": "In our tests on 28 metals, its plasma frequencies missed the measured ones by 13% in the median and were mostly too high, most of all in the magnets Fe and FeSn, at 1.7 and 2.6 times the measured."}, "notes": ["BoltzTraP2 interpolated the bands from 2002 irreducible k-points. The sums over the Fermi surface are at 300 K, without spin–orbit coupling. The plasma frequency is Drude's, unscreened. All electrons are taken to have one mean free path λ, which isn't calculated. Correlations that make electrons heavier are left out.", "The remaining notes are on the crystal's structure and ground state.", "Tm is calculated as trivalent, with its 4f electrons held in the core, so their moment and levels are left out. Its PAW file is pslibrary's, regenerated with an added f projector that was set by agreement with VASP."], "values": {"plasma_frequency_eV": 3.1, "rms_fermi_velocity_1e5_m_per_s": 4.4, "resistivity_times_mean_free_path_1e-16_ohm_m2": 26.3, "lowest_plasma_frequency_eV": 2.16, "highest_plasma_frequency_eV": 4.02, "resistivity_times_mean_free_path_along_best_axis_1e-16_ohm_m2": 14.7, "resistivity_times_mean_free_path_along_worst_axis_1e-16_ohm_m2": 48.3}, "structure": {"cell": {"a": 4.339, "b": 20.608, "c": 7.537}, "sites": [["Tm", "2a", 0, 0, 0], ["Tm", "2b", 0, 0.5, 0.0813], ["Tm", "4d", 0, 0.1669, 0.0736], ["Tm", "4d", 0, 0.3331, 0.9986], ["Pd", "4d", 0, 0.1047, 0.7059], ["Pd", "4d", 0, 0.2676, 0.3647], ["Pd", "4d", 0, 0.4273, 0.7105], ["Ge", "4d", 0, 0.0651, 0.38], ["Ge", "4d", 0, 0.2368, 0.6936], ["Ge", "4d", 0, 0.4073, 0.3781]], "relaxed_in": "r²SCAN", "starting_structure": "a calculated one from the Materials Project"}, "ground_state": {"method": "r²SCAN", "program": "our DFT code", "energy_above_hull_meV_per_atom": 0, "magnetic_order_without_4f_moments": "none"}, "notes_on_the_results": {"notes": ["The plasma frequency is 4.02 eV along a, 2.82 along c and 2.16 along b, with a root mean square of 3.10. On their own k-mesh, these sums have 0.35 states per eV and atom at the Fermi level.", "The resistivity times λ is 14.7 × 10⁻¹⁶ Ω m² along a, 39.5 along c and 48.3 along b, with a harmonic mean of 26.3."]}, "run_times": {"this_property": ["Our DFT code, r²SCAN single point with band energies, 11 runs (18 atoms, 200 k-points): from 30 s (bands at 48 k-points) to 2.8 min (bands at 667 k-points) on 16 vCPUs (AMD EPYC), summing to 18 min.", "BoltzTraP2, band interpolation and Boltzmann transport, 5 runs (18 atoms, 8 bands): from 4 s (48 irreducible k-points) to 29 s (2,002 irreducible k-points) on 4 vCPUs (Intel Xeon), summing to 50 s.", "Together these used 5.0 vCPU-hours."]}}